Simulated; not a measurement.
{"formula": "BaV6O11", "space_group": "P6_3/mmc", "property": "formation and cohesive energy", "units": {"formation energy": "eV per atom", "cohesive energy": "eV per atom"}, "notes": ["These energies are for 0 K, without zero-point motion, and without spin–orbit coupling unless their method names it.", "The starting structure is a calculated one from the Materials Project, with 36 atoms in the primitive cell.", "The ground states with a U are in r²SCAN+U (U = 1 eV on V) and PBE+U (U = 2.4 eV on V).", "Each ground state has the lowest of a few collinear magnetic orders, which needn't be the real crystal's.", "A method without structure_from relaxed the crystal itself. Its time sums all of its runs on this crystal, with any search of magnetic orders. A method with structure_from starts from that ground state, whose runs its time leaves out, and so does one with relaxed_again_from, which then relaxes the crystal by its own method. Runs on elements and free atoms, which many crystals share, are mostly left out too. Machines differ, so like runs' times can differ severalfold. K-points are counted before symmetry."], "notes_on_several_methods": [{"methods": ["LDA", "BLYP", "PBE", "PBEsol", "revPBE", "RPBE", "BEEF-vdW", "optB86b-vdW", "optB88-vdW", "PBE+D3", "rev-vdW-DF2", "revPBE+D3", "rVV10", "vdW-DF-cx", "vdW-DF2", "vdW-DF3-opt2", "LAK", "r²SCAN", "r²SCAN+D3", "r²SCAN+D4", "r²SCAN+rVV10", "SCAN"], "note": "The ground state's runs didn't search the filling of the open d or f shell, so a state of lower energy, perhaps with a gap, may have been missed."}], "calculated": {"the local density approximation": [{"method": "LDA", "program": "our DFT code", "notes": ["Its PAW files were made for PBE, and in tests two programs' LDA formation energies typically differed by 0.01 eV per atom, and by 0.02 in oxides."], "values": {"formation energy": -2.769}, "magnetic_order": "ferromagnetic", "vCPU_hours": 8.3, "longest_run": "Our DFT code, LDA relaxation (72 atoms, 60 k-points, spin-polarised, 9 steps): 9.2 min on 16 vCPUs (Intel Xeon)"}], "GGAs": [{"method": "BLYP", "program": "our DFT code", "values": {"formation energy": -2.556}, "magnetic_order": "ferromagnetic", "vCPU_hours": 4.4, "longest_run": "Our DFT code, BLYP relaxation (36 atoms, 147 k-points, spin-polarised, 8 steps): 3.0 min on 16 vCPUs (Intel Xeon)"}, {"method": "PBE", "program": "our DFT code", "values": {"formation energy": -2.421}, "magnetic_order": "ferromagnetic", "vCPU_hours": 2.9, "longest_run": "Our DFT code, PBE relaxation (36 atoms, 147 k-points, spin-polarised, 8 steps): 1.8 min on 16 vCPUs (AMD EPYC)"}, {"method": "PBEsol", "program": "our DFT code", "values": {"formation energy": -2.524}, "magnetic_order": "antiferromagnetic, undecided", "vCPU_hours": 27, "longest_run": "Our DFT code, PBEsol single point (36 atoms, 75 k-points, spin-polarised, light settings): 13 min on 4 vCPUs (Intel Xeon)"}, {"method": "revPBE", "program": "our DFT code", "values": {"formation energy": -2.271}, "magnetic_order": "ferromagnetic", "vCPU_hours": 5.9, "longest_run": "Our DFT code, revPBE relaxation (36 atoms, 147 k-points, spin-polarised, 10 steps): 6.7 min on 16 vCPUs (Intel Xeon)"}, {"method": "RPBE", "program": "our DFT code", "values": {"formation energy": -2.259}, "magnetic_order": "ferromagnetic", "vCPU_hours": 4.1, "longest_run": "Our DFT code, RPBE relaxation (36 atoms, 147 k-points, spin-polarised, 9 steps): 2.1 min on 16 vCPUs (AMD EPYC)"}], "GGAs with dispersion forces": [{"method": "BEEF-vdW", "program": "VASP 6.6.1", "values": {"formation energy": -2.455}, "magnetic_order": "ferromagnetic"}, {"method": "optB86b-vdW", "program": "VASP 6.6.1", "values": {"formation energy": -2.633}, "magnetic_order": "ferrimagnetic"}, {"method": "optB88-vdW", "program": "VASP 6.6.1", "values": {"formation energy": -2.721}, "magnetic_order": "ferromagnetic"}, {"method": "PBE+D3", "program": "our DFT code", "values": {"formation energy": -2.448}, "magnetic_order": "antiferromagnetic", "vCPU_hours": 15, "longest_run": "Our DFT code, PBE+D3 relaxation (36 atoms, 147 k-points, spin-polarised, 22 steps): 9.2 min on 16 vCPUs (Intel Xeon)"}, {"method": "rev-vdW-DF2", "program": "VASP 6.6.1", "values": {"formation energy": -2.618}, "magnetic_order": "ferrimagnetic"}, {"method": "revPBE+D3", "program": "our DFT code", "values": {"formation energy": -2.315}, "magnetic_order": "ferromagnetic", "vCPU_hours": 16, "longest_run": "Our DFT code, revPBE+D3 relaxation (36 atoms, 147 k-points, spin-polarised, 21 steps): 34 min on 16 vCPUs (Intel Xeon)"}, {"method": "rVV10", "program": "VASP 6.6.1", "values": {"formation energy": -2.642}, "magnetic_order": "ferromagnetic"}, {"method": "vdW-DF-cx", "program": "VASP 6.6.1", "values": {"formation energy": -2.58}, "magnetic_order": "ferrimagnetic"}, {"method": "vdW-DF2", "program": "VASP 6.6.1", "values": {"formation energy": -2.768}, "magnetic_order": "ferromagnetic"}, {"method": "vdW-DF3-opt2", "program": "VASP 6.6.1", "values": {"formation energy": -2.655}, "magnetic_order": "ferrimagnetic"}], "meta-GGAs": [{"method": "LAK", "program": "VASP 6.6.1", "values": {"formation energy": -2.827}, "magnetic_order": "ferromagnetic", "notes_on_the_results": {"notes": ["Its formation energy is from bcc Ba (space group Im-3m), bcc V (space group Im-3m, antiferromagnetic in LAK, unlike the real metal) and O₂ molecules."]}}, {"method": "MS2", "program": "VASP 6.6.1", "values": {"formation energy": -2.674}, "magnetic_order": "ferromagnetic"}, {"method": "r²SCAN", "program": "our DFT code", "values": {"formation energy": -2.78, "cohesive energy": 6.19}, "magnetic_order": "ferromagnetic", "vCPU_hours": 10, "longest_run": "Our DFT code, r²SCAN single point (72 atoms, 50 k-points, spin-polarised, light settings): 13 min on 16 vCPUs (Intel Xeon)"}, {"method": "r²SCAN", "program": "VASP 6.6.1", "values": {"formation energy": -2.796, "cohesive energy": 6.17}, "magnetic_order": "ferromagnetic"}, {"method": "r²SCAN+D3", "program": "our DFT code", "values": {"formation energy": -2.792}, "magnetic_order": "ferromagnetic", "vCPU_hours": 4.6, "longest_run": "Our DFT code, r²SCAN+D3 relaxation (36 atoms, 147 k-points, spin-polarised, 7 steps): 2.8 min on 16 vCPUs (Intel Xeon)"}, {"method": "r²SCAN+D4", "program": "our DFT code", "values": {"formation energy": -2.829}, "magnetic_order": "ferromagnetic", "vCPU_hours": 7.5, "longest_run": "Our DFT code, r²SCAN+D4 single point (72 atoms, 50 k-points, spin-polarised, light settings): 14 min on 16 vCPUs (Intel Xeon)"}, {"method": "r²SCAN+rVV10", "program": "our DFT code", "values": {"formation energy": -2.838, "cohesive energy": 6.35}, "magnetic_order": "ferromagnetic", "vCPU_hours": 4.9, "longest_run": "Our DFT code, r²SCAN+rVV10 single point (72 atoms, 50 k-points, spin-polarised, light settings): 2.7 min on 16 vCPUs (Intel Xeon)"}, {"method": "SCAN", "program": "VASP 6.6.1", "values": {"formation energy": -2.817}, "magnetic_order": "ferromagnetic", "notes_on_the_results": {"notes": ["Its formation energy is from bcc Ba (space group Im-3m), bcc V (space group Im-3m, ferromagnetic in SCAN, unlike the real metal) and O₂ molecules."]}}], "functionals with a Hubbard U": [{"method": "PBE+U", "program": "our DFT code", "is_fitted_to_such_measurements": true, "notes": ["The reference energies of O₂, F₂, Cl₂ and each metal with a U, and most values of U, were fitted to measured formation enthalpies, which may have included this crystal's."], "values": {"formation energy": -2.596}, "magnetic_order": "ferromagnetic", "vCPU_hours": 22, "longest_run": "Our DFT code, PBE+U search for the lowest filling of the orbitals (36 atoms, 9 k-points, spin-polarised, light settings): 18 min on 4 vCPUs (Intel Xeon)", "notes_on_the_results": {"notes": ["Its relaxed structure has space group C2/c, to within 0.1 Å."]}}, {"method": "r²SCAN+U", "program": "our DFT code", "is_fitted_to_such_measurements": true, "notes": ["The reference energies of O₂, F₂, Cl₂ and each metal with a U, and most values of U, were fitted to measured formation enthalpies, which may have included this crystal's."], "values": {"formation energy": -2.644}, "magnetic_order": "ferromagnetic", "vCPU_hours": 11, "H100_GPU_hours": 0.0027, "longest_run": "Our DFT code, r²SCAN+U search for the lowest filling of the orbitals (36 atoms, 18 k-points, spin-polarised, light settings): 11 min on 16 vCPUs (AMD EPYC)", "notes_on_the_results": {"notes": ["Its relaxed structure has space group Cmcm."]}}], "hybrid functionals": [{"method": "HSE06", "program": "our DFT code", "values": {"formation energy": -2.779}, "magnetic_order": "ferromagnetic", "vCPU_hours": 141, "longest_run": "Our DFT code, HSE06 relaxation (36 atoms, 50 k-points, spin-polarised, 9 steps): 1.7 h on 32 vCPUs (AMD EPYC)", "notes_on_the_results": {"notes": ["Its formation energy is from bcc Ba (space group Im-3m), bcc V (space group Im-3m, ferromagnetic in the lowest state that our search found in HSE06, unlike the real metal; the moments lower it by about 35 meV per atom) and O₂ molecules."]}}, {"method": "HSE06+D3", "program": "our DFT code", "values": {"formation energy": -2.768}, "magnetic_order": "ferromagnetic", "vCPU_hours": 311, "longest_run": "Our DFT code, HSE06+D3 relaxation (36 atoms, 50 k-points, spin-polarised, 17 steps): 6.1 h on 32 vCPUs (AMD EPYC)", "notes_on_the_results": {"notes": ["Its formation energy is from bcc Ba (space group Im-3m), bcc V (space group Im-3m, ferromagnetic in the lowest state that our search found in HSE06+D3, unlike the real metal; the moments lower it by about 35 meV per atom) and O₂ molecules."]}}, {"method": "HSEsol", "program": "our DFT code", "values": {"formation energy": -2.836}, "magnetic_order": "ferromagnetic", "vCPU_hours": 458, "longest_run": "Our DFT code, HSEsol relaxation, unfinished (36 atoms, 50 k-points, spin-polarised): 10 h on 32 vCPUs (AMD EPYC)", "notes_on_the_results": {"notes": ["Its formation energy is from bcc Ba (space group Im-3m), bcc V (space group Im-3m, ferromagnetic in the lowest state that our search found in HSEsol, unlike the real metal) and O₂ molecules."]}}, {"method": "r²SCAN0", "program": "our DFT code", "values": {"formation energy": -3.082}, "magnetic_order": "ferromagnetic", "vCPU_hours": 651, "longest_run": "Our DFT code, r²SCAN0 relaxation, unfinished (36 atoms, 50 k-points, spin-polarised): 10 h on 32 vCPUs (Intel Xeon)", "notes_on_the_results": {"notes": ["Its formation energy is from bcc Ba (space group Im-3m), bcc V (space group Im-3m, ferromagnetic in the lowest state that our search found in r²SCAN0, unlike the real metal) and O₂ molecules."]}}]}, "without_a_value": [{"methods": ["AM05 in VASP"], "why": "It ran, and gave no value of this that we count. Its report says: Elemental O couldn't be calculated in AM05, so there is no formation energy."}, {"methods": ["revTPSS in VASP"], "why": "It gave no result. It was stopped before it finished."}, {"methods": ["OFR2 in VASP"], "why": "Our set-up doesn't run it."}], "notes_on_the_results": {"notes_on_several_methods": [{"methods": ["PBEsol", "optB86b-vdW", "PBE+D3", "rev-vdW-DF2", "vdW-DF-cx", "vdW-DF3-opt2"], "note": "Its relaxed structure has space group P6_3mc."}]}}